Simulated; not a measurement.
{"formula": "PdPt2P", "space_group": "Cmcm", "property": "plasma frequency and Fermi velocity", "method": {"name": "r²SCAN", "program": "The DFT code and BoltzTraP2 26.3.1", "known_error": "In our tests on 28 metals, its plasma frequencies missed the measured ones by 13% in the median and were mostly too high, most of all in the magnets Fe and FeSn, at 1.7 and 2.6 times the measured."}, "notes": ["BoltzTraP2 interpolated the bands from 303 irreducible k-points. The sums over the Fermi surface are at 300 K, without spin–orbit coupling. The plasma frequency is Drude's, unscreened. All electrons are taken to have one mean free path λ, which isn't calculated. Correlations that make electrons heavier are left out."], "values": {"plasma_frequency_eV": 4.77, "rms_fermi_velocity_1e5_m_per_s": 6.55, "resistivity_times_mean_free_path_1e-16_ohm_m2": 14.9, "lowest_plasma_frequency_eV": 3.94, "highest_plasma_frequency_eV": 5.42, "resistivity_times_mean_free_path_along_best_axis_1e-16_ohm_m2": 12.5, "resistivity_times_mean_free_path_along_worst_axis_1e-16_ohm_m2": 20.0}, "structure": {"cell": {"a": 3.728, "b": 10.004, "c": 6.464}, "sites": [["Pd", "4c", 0, 0.024, 0.25], ["Pt", "8f", 0, 0.3583, 0.0174], ["P", "4c", 0, 0.796, 0.25]], "relaxed_in": "r²SCAN", "starting_structure": "a calculated one from the Alexandria database"}, "ground_state": {"method": "r²SCAN", "program": "dft", "energy_above_hull_meV_per_atom": 34, "magnetic_order": "none"}, "notes_on_the_results": {"notes": ["The plasma frequency is 5.42 eV along c, 4.84 along a and 3.94 along b, with a root mean square of 4.77. On their own k-mesh, these sums have 0.31 states per eV and atom at the Fermi level.", "The resistivity times λ is 12.5 × 10⁻¹⁶ Ω m² along c, 13.9 along a and 20.0 along b, with a harmonic mean of 14.9."]}, "run_times": {"this_property": ["r²SCAN single point with band energies (8 atoms, 384 k-points, bands at 120 k-points): 21 s on 4 vCPUs (AMD EPYC).", "r²SCAN single point with band energies, 2 runs (8 atoms, 384 k-points): 11 s (bands at 303 k-points) and 15 s (bands at 320 k-points) on 16 vCPUs (AMD EPYC).", "BoltzTraP2, band interpolation and Boltzmann transport, 2 runs (8 atoms, 5 bands): 6 s (120 irreducible k-points) and 7 s (303 irreducible k-points) on 4 vCPUs (AMD EPYC).", "Together these used 9.2 vCPU-minutes."]}}